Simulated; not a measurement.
{"formula": "MgIn14Sn", "space_group": "Amm2", "property": "orbital make-up of the electronic states", "method": {"name": "r²SCAN, with Löwdin's projections of the states", "program": "our DFT code", "known_error": "In our tests on 61 crystals, our DFT code and VASP agreed within 0.05 eV on a centre and 1 point on a share nine times in ten, but another choice of orbitals often changes a share by 10 to 60% of itself, and typically moves a centre by 0.1 eV, or by 0.3 for an early metal's d and 0.7 for a metal's p."}, "notes": ["Our DFT code projects the states on free atoms' orbitals, made orthogonal by Löwdin's method, and our own script averages over energy, so counts and shares are approximate.", "A shell's centre is the mean energy of the middle 80% of its filled states, over all its element's atoms, and its marks are the means around their 10% and 90% points. Its count includes its share of the bonds, so a formally empty shell has one too.", "Energies are from the Fermi level, and states are counted down to −17 eV. A shell may have gaps between its marks, so its centre is a mean and needn't be a level. Weight in a distant band can pull a mark far out, and the centre too.", "Densities of states are of both spins, and are converged to about 5%, except beside narrow peaks and in dips. Those at the Fermi level are averaged over about 0.1 eV, so beside a steep edge they take in its tail.", "The rest of the states lies in shells that aren't named, such as most elements' outer s, or in no orbital, as between the atoms. Most metals' empty p shells aren't projected on, so their neighbours' counts and shares take in part of that weight.", "These states are calculated without spin–orbit coupling, which would split In 5p and Sn 5p.", "The remaining notes are on the crystal's structure and ground state.", "r²SCAN puts grey tin, the reference for Sn, about 0.1 eV per atom too far below white tin, the metal (against the real difference in Mehl et al., arXiv:2010.07168). So a metal's formation energy can be about 0.1 eV too high for each Sn atom, as our fit to measured intermetallics also finds, with a wide scatter. That changes its energy above the hull only where elemental Sn is a competing phase."], "values": {"filled_shells": {"In 5s": {"electrons_per_atom": 1.3, "centre_eV": -4.51, "lower_mark_eV": -8.4, "upper_mark_eV": -1.0}, "In 5p": {"electrons_per_atom": 1.8, "centre_eV": -3.62, "lower_mark_eV": -8.0, "upper_mark_eV": -0.6}, "Sn 5s": {"electrons_per_atom": 1.6, "centre_eV": -6.54, "lower_mark_eV": -9.4, "upper_mark_eV": -1.9}, "Sn 5p": {"electrons_per_atom": 2.5, "centre_eV": -2.94, "lower_mark_eV": -6.9, "upper_mark_eV": -0.5}}, "states_at_the_fermi_level_per_eV_per_atom": 0.41, "mean_states_per_eV_per_atom_in_ranges_from_the_fermi_level": {"−1.5 to 0 eV": 0.44, "−0.3 to 0 eV": 0.41, "0 to 0.3 eV": 0.42, "0 to 1.5 eV": 0.46}, "shares_at_the_fermi_level_percent": {"In 5p": 59, "In 5s": 27, "Sn 5p": 7, "Sn 5s": 1, "the rest": 5}, "states_at_the_fermi_level_per_eV_per_atom_of_its_element": {"In 5s": 0.13, "In 5p": 0.27, "Sn 5s": 0.09, "Sn 5p": 0.47}}, "structure": {"cell": {"a": 10.976, "b": 6.558, "c": 11.539}, "sites": [["Mg", "2a", 0, 0, 0], ["In", "2b", 0.5, 0, 0.1663], ["In", "2b", 0.5, 0, 0.6705], ["In", "4c", 0.2454, 0, 0.836], ["In", "4c", 0.2567, 0, 0.3328], ["In", "4d", 0, 0.2497, 0.2493], ["In", "4e", 0.5, 0.2477, 0.9215], ["In", "8f", 0.2435, 0.2499, 0.0845], ["Sn", "2a", 0, 0, 0.4903]], "relaxed_in": "r²SCAN", "starting_structure": "a calculated one from the Alexandria database"}, "ground_state": {"method": "r²SCAN", "program": "our DFT code", "energy_above_hull_meV_per_atom": 44, "magnetic_order": "none"}, "notes_on_the_results": {"notes": ["Within 1.5 eV of the Fermi level the density of states, per eV and atom and averaged over about 0.1 eV, is highest (0.52) at +1.40 eV. Within 1.5 eV of the Fermi level it is lowest (0.41) at the Fermi level."]}, "run_times": {"this_property": ["Our DFT code, r²SCAN single point with density of states (16 atoms, 144 k-points, 864-point k-mesh for the density of states): 2.2 min on 16 vCPUs (AMD EPYC)."]}}